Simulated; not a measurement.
{"formula": "Mg3PdPt2In3", "space_group": "P-62m", "property": "plasma frequency and Fermi velocity", "method": {"name": "r²SCAN", "program": "The DFT code and BoltzTraP2 26.3.1", "known_error": "In our tests on 28 metals, its plasma frequencies missed the measured ones by 13% in the median and were mostly too high, most of all in the magnets Fe and FeSn, at 1.7 and 2.6 times the measured."}, "notes": ["BoltzTraP2 interpolated the bands from 660 irreducible k-points. The sums over the Fermi surface are at 300 K, without spin–orbit coupling. The plasma frequency is Drude's, unscreened. All electrons are taken to have one mean free path λ, which isn't calculated. Correlations that make electrons heavier are left out."], "values": {"plasma_frequency_eV": 5.23, "rms_fermi_velocity_1e5_m_per_s": 8.32, "resistivity_times_mean_free_path_1e-16_ohm_m2": 16.1, "lowest_plasma_frequency_eV": 4.56, "highest_plasma_frequency_eV": 5.54, "resistivity_times_mean_free_path_along_best_axis_1e-16_ohm_m2": 15.3, "resistivity_times_mean_free_path_along_worst_axis_1e-16_ohm_m2": 17.8}, "structure": {"cell": {"a": 7.596, "c": 3.364}, "sites": [["Mg", "3f", 0.3906, 0, 0], ["Pd", "1a", 0, 0, 0], ["Pt", "2d", "1/3", "2/3", 0.5], ["In", "3g", 0.7183, 0, 0.5]], "relaxed_in": "r²SCAN", "starting_structure": "a calculated one from the Alexandria database"}, "ground_state": {"method": "r²SCAN", "program": "dft", "energy_above_hull_meV_per_atom": 51, "magnetic_order": "none"}, "notes_on_the_results": {"notes": ["The plasma frequency is 5.54 eV in the ab plane and 4.56 along c, with a root mean square of 5.23. On their own k-mesh, these sums have 0.28 states per eV and atom at the Fermi level.", "The resistivity times λ is 15.3 × 10⁻¹⁶ Ω m² in the ab plane and 17.8 along c, with a harmonic mean of 16.1."]}, "run_times": {"this_property": ["r²SCAN single point with band energies (9 atoms, 324 k-points, bands at 56 k-points): 31 s on 4 vCPUs (AMD EPYC).", "r²SCAN single point with band energies, 6 runs (9 atoms, 324 k-points): from 12 s (bands at 132 k-points) to 23 s (bands at 320 k-points) on 16 vCPUs (AMD EPYC), summing to 1.9 min.", "BoltzTraP2, band interpolation and Boltzmann transport, 4 runs (9 atoms, 7 bands): from 12 s (56 irreducible k-points) to 21 s (660 irreducible k-points) on 4 vCPUs (AMD EPYC), summing to 66 s.", "Together these used 37 vCPU-minutes."]}}